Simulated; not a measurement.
{"formula": "ZrTi2Si", "space_group": "Cmcm", "property": "magnetic ground state among collinear orders", "method": {"name": "r²SCAN", "program": "dft", "known_error": "On metals with no moment on V to Ni or in an f shell in our tests, it told rightly whether a magnet has a net moment or is an antiferromagnet in 4 of 7, gave moments to 7 of 18 that have no magnetic order, and made weak magnets' moments several times too large. Its competing phases and elements may have used any of our builds. Put on one zero, their energies agreed within 0.13 meV per atom in nine of ten, but about one magnetic run in fifty ended in another state."}, "structure": {"cell": {"a": 3.507, "b": 10.197, "c": 7.941}, "sites": [["Zr", "4c", 0, 0.0562, 0.25], ["Ti", "8f", 0, 0.3605, 0.0424], ["Si", "4c", 0, 0.7669, 0.25]], "relaxed_in": "r²SCAN", "starting_structure": "a calculated one from the Alexandria database"}, "values": {"magnetic_order": "none", "kind_of_order_is_decided_in_this_method": true, "net_moment_μB_per_formula_unit": 0.0}, "ground_state": {"method": "r²SCAN", "program": "dft", "energy_above_hull_meV_per_atom": 83}, "notes_on_the_results": {"notes": ["No lower state came from starting with parallel or opposed spins."]}}